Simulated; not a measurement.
{"formula": "VPdAu2", "space_group": "P2_1/m", "property": "altermagnetism and spin splitting", "method": {"name": "r²SCAN", "program": "dft", "known_error": "Its classing of a given order agreed with a second analysis for all 137 antiferromagnets in our tests, so it is as sure as the calculated order and structure."}, "notes": ["These values belong to the calculated collinear order, which may well not be the real one, and another order would have others.", "In the calculated order, spins are opposed in half of the V–V pairs at 2.87 Å and in all at 3.92 Å. The real crystal's pattern can be another.", "The values leave out spin–orbit coupling.", "The remaining notes are on the crystal's structure and ground state.", "r²SCAN can give a metal moments that are too large, or that the real one lacks, and can choose the wrong order."], "caution": "The crystal's structure or ground state is in some doubt; see the notes after the results.", "structure": {"cell": {"a": 5.733, "b": 3.922, "c": 6.361, "beta": 115.46}, "sites": [["V", "2e", 0.195, 0.25, 0.1183], ["Pd", "2e", 0.69, 0.25, 0.1119], ["Au", "2e", 0.4362, 0.25, 0.6271], ["Au", "2e", 0.9433, 0.25, 0.6444]], "relaxed_in": "r²SCAN", "starting_structure": "a calculated one from the Alexandria database"}, "values": {"is_altermagnet": false, "largest_spin_moment_within_a_sphere_μB": 2.11}, "ground_state": {"method": "r²SCAN", "program": "dft", "energy_above_hull_meV_per_atom": 48, "magnetic_order": "antiferromagnetic"}, "notes_on_the_results": {"notes": ["It isn't an altermagnet, since a translation takes one spin's atoms to the other's, which makes the two spins' bands the same at every k-point. None of the orders that were searched is one.", "The remaining notes are on the crystal's structure and ground state.", "In its magnetic order, a distortion strains the crystal by up to 0.4%, which is averaged out in the structure that is given."]}}